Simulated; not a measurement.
{"formula": "RuIn3", "space_group": "P4_2/mnm", "property": "sound speeds, the Debye temperature, and rough estimates of the thermal conductivity", "method": {"name": "Christoffel's equation for sound, starting from the crystal as relaxed in r²SCAN+rVV10", "program": "dft", "run_in": "r²SCAN+rVV10", "by_quantity": ["Debye temperature, longitudinal speed of sound, transverse speed of sound: r²SCAN+rVV10, from the elastic constants"], "in_general": "The elastic constants, from strained cells in the ground state's own method, give the speeds and the Debye temperature. Cahill's model gives the conductivity of a glass, and Slack's formula a rough one for the crystal, with no scattering calculated and the anharmonicity guessed from Poisson's ratio. In our test on 51 measured crystals, with r²SCAN's elastic constants, Slack's was typically off by a factor of 2.6, either way. The ground state's own program gives the stresses. Our own scripts fit the elastic constants to them, and apply the published formulas."}, "values": {"longitudinal_sound_speed_of_a_polycrystal_in_km/s": 4.55, "shear_sound_speed_of_a_polycrystal_in_km/s": 2.57, "Debye_mean_of_the_sound_speeds_in_km/s": 2.85, "highest_sound_speed_in_any_direction_in_km/s": 4.78, "lowest_sound_speed_in_any_direction_in_km/s": 2.1, "acoustic_impedance_of_a_polycrystal_in_MRayl": 37.9, "Debye_temperature_from_the_elastic_constants_in_K": 302, "least_lattice_thermal_conductivity_at_300_K_by_Cahill's_model_in_W/(m_K)": 0.64, "lattice_thermal_conductivity_at_300_K_by_Slack's_formula_in_W/(m_K)": 5.8}, "structure": {"cell": {"a": 6.998, "c": 7.251}, "sites": [["Ru", "4f", 0.1555, 0.1555, 0], ["In", "4c", 0, 0.5, 0], ["In", "8j", 0.3448, 0.3448, 0.2631]], "relaxed_in": "r²SCAN+rVV10", "starting_structure": "a calculated one from the Materials Project"}, "notes_on_the_results": {"notes": ["Sound, from the elastic constants by the DFT code's r²SCAN+rVV10: in a polycrystal 4.55 km/s lengthwise and 2.57 in shear, from a bulk modulus of 98.7 GPa, a shear modulus of 55.2 GPa and a density of 8.33 g/cm³. Its acoustic impedance is 37.9 MRayl.", "The three waves' speeds in km/s are 4.55, 2.87 and 2.79 along a; 3.88, 2.87 and 2.87 along c. Over all directions they range from 2.10 to 4.78.", "Debye temperature: 302 K, from a mean speed of 2.85 km/s, which is over the single crystal's directions and weights the slowest waves most.", "Cahill's model gives 0.64 W/(m K) at 300 K for the conductivity that its lattice would have as a glass, which is roughly the least that it could have.", "Slack's formula gives 5.8 W/(m K) at 300 K, for 16 atoms in the primitive cell and a Grüneisen parameter of 1.57, which is only guessed from Poisson's ratio, 0.26. No scattering of phonons was calculated."]}, "run_times": {"this_calculation": ["r²SCAN+rVV10 relaxation in a fixed cell for the elastic constants, 4 runs (16 atoms, 10×10×10 k-mesh): from 3.3 min to 7.3 min (both of those: 4 steps) on 16 vCPUs, summing to 22 min."]}}